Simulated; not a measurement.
{"formula": "Ag2PbCuF8", "space_group": "P-1", "property": "refractive index and optical absorption", "method": {"name": "r²SCAN by independent particles, moved to HSE06's gap, without excitons, local fields, phonons or spin–orbit coupling", "program": "dft", "known_error": "We have no test on magnets, and in our tests on 54 other crystals with direct gaps over 1.2 eV, it missed the refractive index measured below the gap by 3% on average."}, "notes": ["The onsets share the error of HSE06's gap. In our tests on 44 magnetic insulators of 3d metals, HSE06 missed the measured gap, mostly an edge of absorption, by 0.7 eV on average, and was usually too wide.", "The remaining notes are on the crystal's structure and ground state.", "r²SCAN can choose the wrong magnetic order, or give one to a crystal that really has none."], "caution": "Some of these results are doubtful; see the notes after them.", "structure": {"cell": {"a": 4.741, "b": 5.214, "c": 7.189, "alpha": 82.87, "beta": 90.47, "gamma": 87.94}, "sites": [["Ag", "2i", 0.4776, 0.4781, 0.2708], ["Pb", "1a", 0, 0, 0], ["Cu", "1b", 0, 0, 0.5], ["F", "2i", 0.165, 0.7674, 0.3056], ["F", "2i", 0.1597, 0.7892, 0.7218], ["F", "2i", 0.3056, 0.224, 0.4887], ["F", "2i", 0.3958, 0.2735, 0.9658]], "relaxed_in": "r²SCAN", "starting_structure": "a calculated one from the Alexandria database"}, "values": {"refractive_index_at_long_wavelengths": 2.22, "electronic_permittivity": 5.15, "refractive_index_at_589_nm": 3.66, "refractive_index_at_589_nm_by_polarisation": {"at 38° from c": 2.14, "at 35° from a": 1.98, "at 31° from b": 6.81}, "birefringence_at_long_wavelengths": 1.062, "birefringence_at_589_nm": 4.83, "abbe_number": null, "onset_of_direct_absorption_at_1_per_μm_eV": 1.96, "onset_above_band_gap_eV": 0.05, "onset_of_direct_absorption_at_10_per_μm_eV": 1.99, "direct_absorption_at_589_nm_per_μm": 37, "efficiency_of_an_ideal_solar_cell_0.5_μm_thick_by_direct_absorption_percent": 22.8}, "ground_state": {"method": "r²SCAN", "program": "dft", "energy_above_hull_meV_per_atom": 48, "magnetic_order": "antiferromagnetic"}, "notes_on_the_results": {"notes": ["Every transition is moved up by 1.58 eV, which makes the least direct gap 1.96 eV, as in HSE06. The band gap in HSE06 is 1.91 eV, and without phonons nothing is absorbed between the two.", "The transition across r²SCAN's least direct gap is weak: its Kane energy 2|p|²/m is 0.15 eV, as a mean over polarisations. No transition at that point up to 3.0 eV higher has a mean Kane energy of 1 eV. But absorption is strong just above that gap, so the transition across the least direct gap doesn't describe the edge.", "Some polarisation reaches 1 per μm at 1.96 eV, and at 2.09 eV all of them do, a spread of 0.13 eV. The first polarisation lies at 48° from a and the last at 41° from c, 87° apart.", "Up to 9 eV, the mean ε₂, smoothed by 0.1 eV, has peaks of 15 at 2.1 eV, 2.7 at 2.8 eV, 2.6 at 3.4 eV and 1.8 at 7.1 eV.", "Light of 589 nm lies above the direct gap, so the index there is the real part of a complex one, which we haven't tested and which can change fast with the wavelength. The mean index doesn't rise from 656 nm to 486, where it is 3.19 and 1.58, so it has no Abbe number.", "The mean indices, the absorption, its onsets and the efficiency are from n and k averaged over the three principal polarisations, whose permittivities are the eigenvalues of the complex tensor. The electronic permittivity is the mean of those eigenvalues in the static limit, and so needn't be the mean index squared. At 589 nm the three polarisations have indices of 1.95, 2.19 and 6.83, and coefficients 4πk/λ of 1.3, 18 and 93 per μm. The principal polarisations aren't all linear here, so their indices differ from those of linear ones, which give the birefringence. The onsets that are given for single polarisations are for linear ones, which needn't be these. Where the polarisations differ much, a real film or powder can be far from their mean, depending on its grains' size and orientation.", "Sunlight (AM1.5G) offers 16.7 mA/cm² above the band gap of 1.91 eV, of which a film 500 nm thick on a mirror, with no reflection at its front, absorbs 15.4 by direct transitions. With only the radiative loss of a perfect absorber with that gap, a film's efficiency would be 22.8%. That is as uncertain as the absorption near the edge.", "The shift exceeds the gap that it corrects, so the strength of the absorption near the edge is uncertain. Where that absorption is strong, the index is uncertain too, even at long wavelengths. In a magnet one shift for all transitions is crude, and those within an ion's own shell, which colour many such crystals, are missing. If p, d or f levels of Pb form a band edge, spin–orbit coupling mixes them, which can brighten a weak or forbidden transition, though not one that parity forbids, and can shrink the spread between polarisations.", "The remaining notes are on the crystal's structure and ground state.", "Without a U, the gap in r²SCAN of a compound with moments on an open d shell can be several times too narrow."]}, "run_times": {"this_property": ["HSE06 single point with band energies (24 atoms, 24 k-points, bands at 7 k-points, spin-polarised): 2.2 min on 16 vCPUs (Intel Xeon).", "r²SCAN single point with independent-particle optics (24 atoms, 120 k-points, 60-point k-mesh for the optics, 202 bands, k·p interpolation between the k-points, spin-polarised): 1.9 min on 16 vCPUs (Intel Xeon).", "r²SCAN single point with independent-particle optics (24 atoms, 120 k-points, 1 k-point for the optics, 28 empty bands, spin-polarised): 50 s on 16 vCPUs (Intel Xeon).", "Together these used 78 vCPU-minutes."]}}